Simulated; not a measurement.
{"formula": "YBi", "space_group": "Fm-3m", "property": "surface energy and work function", "of": {"face": "(1 1 0)", "termination": "half a plane of YBi, with YBi at 2.23 Å beneath it as cut"}, "method": {"name": "r²SCAN+rVV10 on a slab", "program": "dft", "known_error": "In our r²SCAN tests, work functions were 0.2 eV too low on average and up to 0.7 (37 faces of 16 crystals), and five elements' mean surface energies within 21% of measurement; compounds' are untested."}, "notes": ["The surface stress is rough: in our test on one face of a metal, it went from 0.8 to 1.9 N/m with the mesh and the thickness.", "The cut leaves half of one plane on each side, and a face that ends in a whole plane can have very different values.", "The cut breaks 14.3 Y–Bi (3.15 Å) bonds per nm², for the two new faces together.", "The slab is bare and stoichiometric. A learned potential (PET-OMat) chose its cut and starting positions, from which r²SCAN+rVV10 relaxed it. A reconstruction may have been missed, and no other thickness was tried.", "The values leave out spin–orbit coupling."], "structure": {"cell": {"a": 6.293}, "sites": [["Y", "4a", 0, 0, 0], ["Bi", "4b", 0.5, 0.5, 0.5]], "relaxed_in": "r²SCAN+rVV10", "starting_structure": "a calculated one from the Materials Project", "slab": {"atoms": 28, "thickness_A": 15.6, "surface_cell": {"a": 6.29, "b": 8.9, "gamma": 90.0}}}, "values": {"surface_energy_J_per_m2": 1.0, "work_function_eV": 4.03, "tensile_surface_stress_averaged_over_directions_N_per_m": 0.7, "outer_atoms_move_out_from_slab_middle_A": {"Y": -0.31, "Bi": 0.09}}, "ground_state": {"method": "r²SCAN+rVV10", "program": "dft", "energy_above_hull_meV_per_atom": 0, "magnetic_order": "none"}, "notes_on_the_results": {"notes": ["Another cut of this face gives 1.19 J/m².", "The remaining notes are on the crystal's structure and ground state.", "Spin–orbit coupling takes the ground state's density of states at the Fermi level from 0.11 to 0.15 per eV per atom."]}, "run_times": {"this_property": ["The learned potential PET-OMat, first guess at the structure, which DFT may not use (2 atoms): 6 s on 4 vCPUs (Intel Xeon).", "The learned potential PET-OMat, screening and relaxations of candidate slabs, 3 runs (at most 112 atoms): from 20 s (1 face) to 31 s (8 faces) on 16 vCPUs, summing to 76 s.", "r²SCAN+rVV10 relaxation in a fixed cell, 5 runs (cell with vacuum): from 8 s (10 atoms, 81 k-points, 4 steps) to 29 s (28 atoms, 30 k-points, 4 steps) on 16 vCPUs (AMD EPYC), summing to 99 s.", "r²SCAN+rVV10 single point, 5 runs: from 15 s (2 atoms, 3,549 k-points) to 46 s (4 atoms, 1,872 k-points) on 4 vCPUs (AMD EPYC), summing to 2.5 min.", "r²SCAN+rVV10 single point, 4 runs (cell with vacuum): from 20 s (16 atoms, 104 k-points) to 40 s (28 atoms, 63 k-points) on 16 vCPUs (AMD EPYC), summing to 1.9 min.", "Together these used 87 vCPU-minutes.", "These runs were for 5 cuts of its faces together."]}}